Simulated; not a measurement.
{"formula": "CaIr3Si2", "space_group": "P6/mmm", "property": "electric field gradients and quadrupole couplings", "method": {"name": "r²SCAN", "program": "dft", "known_error": "These runs use's own PAW data, which differ from the ground state's."}, "notes": ["The gradients are for atoms at rest. Vzz is the tensor's principal value of largest size. A coupling is the size of eQVzz/h, for the isotope's tabulated quadrupole moment Q (Stone, IAEA, INDC(NDS)-0833, 2021).", "Spin–orbit coupling is left out, which can move the gradients at and beside Ir. In our tests it moved some heavy elements' by next to nothing, and Bi's in Bi₂Se₃ by over half."], "caution": "Some of these results are doubtful; see the notes after them.", "structure": {"cell": {"a": 5.59, "c": 3.61}, "sites": [["Ca", "1a", 0, 0, 0], ["Ir", "3g", 0.5, 0, 0.5], ["Si", "2c", "1/3", "2/3", 0]], "relaxed_in": "r²SCAN", "starting_structure": "a calculated one from the Alexandria database"}, "values": {"sites": {"Ca": {"Vzz_1e21_V_per_m2": 1.01, "asymmetry": 0.0, "isotope": "43Ca", "quadrupole_coupling_size_MHz": 0.994, "highest_NQR_line_MHz": 0.213}, "Ir": {"Vzz_1e21_V_per_m2": 14.0, "asymmetry": 0.24, "Vzz_axis": "along c", "isotope": "191Ir", "quadrupole_coupling_size_MHz": 276, "highest_NQR_line_MHz": 139}, "Si": {"Vzz_1e21_V_per_m2": -3.3, "asymmetry": 0.0}}}, "ground_state": {"method": "r²SCAN", "program": "dft", "energy_above_hull_meV_per_atom": 62, "magnetic_order": "none"}, "notes_on_the_results": {"notes": ["At Ir, a coarser mesh of k-points changes the gradient by 8%.", "By Löwdin's projections in the DFT code, Ir's d orbitals hold 8.16 electrons, and dxy + dx²−y² − (dxz + dyz)/2 − dz² is 0.00, with z along the axis of Vzz. These counts move charge from anions to cations, so they compare only between sites with like neighbours, and to about 0.03 electron. A positive imbalance makes Vzz more positive, but uneven p orbitals, which aren't counted, often outweigh it.", "The gradient at Ir is less sure than the known error says.", "At Ca and Si, a coarser mesh of k-points may change the gradient by up to a quarter, or by 0.04 × 10²¹ V/m² where it is small."]}, "run_times": {"this_property": ["r²SCAN single point with electric field gradients (6 atoms, 5,175 k-points): 57 s on 4 vCPUs (Intel Xeon).", "r²SCAN single point with electric field gradients on a coarser k-mesh as a check (6 atoms, 2,592 k-points): 22 s on 4 vCPUs (Intel Xeon).", "r²SCAN single point (6 atoms, 1,134 k-points): 11 s on 4 vCPUs (AMD EPYC).", "Together these used 6.0 vCPU-minutes."]}}